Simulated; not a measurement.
{"formula": "PdAuF6", "space_group": "P-1", "property": "altermagnetism and spin splitting", "method": {"name": "r²SCAN", "program": "dft", "known_error": "Its classing of a given order agreed with a second analysis for all 137 antiferromagnets in our tests, so it is as sure as the calculated order and structure."}, "notes": ["In the calculated order, spins are opposed in all of the Au–Au pairs at 4.92 Å and in none at 5.01 Å. The real crystal's pattern can be another.", "The values leave out spin–orbit coupling.", "The remaining notes are on the crystal's structure and ground state.", "With spin–orbit coupling a gap in r²SCAN is usually too narrow, so it needn't be nearer the real one than the gap without.", "r²SCAN can choose the wrong magnetic order, or give one to a crystal that really has none."], "caution": "The crystal's structure or ground state is in some doubt; see the notes after the results.", "values": {"is_altermagnet": false, "largest_spin_moment_within_a_sphere_μB": 0.52}, "structure": {"cell": {"a": 5.225, "b": 4.92, "c": 5.384, "alpha": 70.69, "beta": 69.62, "gamma": 59.08}, "sites": [["Pd", "1a", 0, 0, 0], ["Au", "1h", 0.5, 0.5, 0.5], ["F", "2i", 0.072, 0.7392, 0.7569], ["F", "2i", 0.2457, 0.61, 0.2237], ["F", "2i", 0.3549, 0.0493, 0.7775]], "relaxed_in": "r²SCAN", "starting_structure": "a calculated one from the Alexandria database"}, "ground_state": {"method": "r²SCAN", "program": "dft", "energy_above_hull_meV_per_atom": 53, "magnetic_order": "antiferromagnetic"}, "notes_on_the_results": {"notes": ["It isn't an altermagnet, since a translation takes one spin's atoms to the other's, which makes the two spins' bands the same at every k-point. None of the orders that were searched is one.", "The remaining notes are on the crystal's structure and ground state.", "Started from a learned potential's guess instead, DFT relaxes the crystal into another form, with space group P-1 and 13.82 Å³ per atom, which is 9 meV per atom lower, and which the energy above the hull doesn't count.", "Without a U, the gap in r²SCAN of a compound with moments on an open d shell can be several times too narrow."]}}